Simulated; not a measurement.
{"formula": "Pb5(PO4)3F", "space_group": "P6_3/m", "property": "Bader charges", "method": {"name": "r²SCAN, with Bader's analysis of the density", "program": "our DFT code", "known_error": "In our tests on over 100 crystals, our DFT code's and VASP's mean charges of an element differed by 0.01 e in the median, and by about 0.3 e at most, in perchlorates, where our DFT code's match a calculation with all the electrons."}, "notes": ["A Bader charge is not an oxidation state: in a salt it's usually smaller, and in an alloy it also counts how the atoms share the space.", "Our own script averages the atoms' charges, and gives any maximum of the density on a bond between two like atoms of a non-metal or metalloid to those atoms.", "The values leave out spin–orbit coupling.", "The remaining notes are on the crystal's structure and ground state.", "The gap in r²SCAN is typically 20 to 30% too narrow, by our tests.", "With spin–orbit coupling a gap in r²SCAN is usually too narrow, so it needn't be nearer the real one than the gap without."], "caution": "The crystal's structure or ground state is in some doubt; see the notes after the results.", "structure": {"cell": {"a": 9.896, "c": 7.41}, "sites": [["Pb", "4f", "1/3", "2/3", 0.0033], ["Pb", "6h", 0.2491, 0.0008, 0.25], ["P", "6h", 0.403, 0.3706, 0.25], ["O", "6h", 0.1444, 0.6603, 0.25], ["O", "6h", 0.5362, 0.121, 0.25], ["O", "12i", 0.0858, 0.3486, 0.5822], ["F", "2a", 0, 0, 0.25]], "relaxed_in": "r²SCAN", "starting_structure": "a calculated one from the Materials Project"}, "values": {"mean_charges_e": {"Pb": 1.54, "P": 3.84, "O": -1.53, "F": -0.81}, "mean_basin_volumes_Å3": {"Pb": 21.2, "P": 2.9, "O": 15.2, "F": 17.7}}, "ground_state": {"method": "r²SCAN", "program": "our DFT code", "energy_above_hull_meV_per_atom": 0, "magnetic_order": "none"}, "notes_on_the_results": {"notes": ["The remaining notes are on the crystal's structure and ground state.", "The ground state's band edges weren't searched for again with spin–orbit coupling, so its gap with that may be too wide."]}, "run_times": {"this_property": ["Our DFT code, r²SCAN single point with Bader charges (42 atoms, 80 k-points): 33 s on 16 vCPUs (AMD EPYC)."]}}